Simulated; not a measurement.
{"formula": "C22H20N2O18U2", "space_group": "P-1", "property": "spin–orbit splittings at the band edges", "method": {"name": "r²SCAN with spin–orbit coupling", "program": "dft", "known_error": "In our tests on 11 semiconductors with no atom heavier than tellurium, r²SCAN's split-off energies were typically 5% under the measured ones (in Carrier and Wei, arXiv:cond-mat/0403409), while its gaps are usually too narrow, and its spin splittings have had only one test against measurement (Sakano et al., arXiv:1205.3005)."}, "notes": ["The bands, and so the gap, were made self-consistent with spin–orbit coupling, with no atom moved.", "The crystal has an inversion, which with time reversal keeps every level twofold, so no band's spins are split.", "Coordinates of k are in the reciprocal axes of the conventional cell.", "The remaining notes are on the crystal's structure and ground state.", "The gap in r²SCAN+rVV10 is typically 20 to 30% too narrow, by our tests.", "With spin–orbit coupling a gap in r²SCAN+rVV10 is usually too narrow, so it needn't be nearer the real one than the gap without."], "values": {"r²SCAN_gap_without_the_coupling_eV": 2.22, "r²SCAN_gap_with_the_coupling_eV": 2.07, "valence_top_at": "zone-boundary point k = (0.5, 0, 0)", "conduction_bottom_at": "zone-boundary point k = (0, 0.5, 0)", "valence_spin_splitting_meV": 0, "valence_spin_splitting_coefficient_α_eV_Å": 0, "conduction_spin_splitting_meV": 0, "conduction_spin_splitting_coefficient_α_eV_Å": 0}, "structure": {"cell": {"a": 7.123, "b": 8.565, "c": 11.182, "alpha": 97.7, "beta": 98.05, "gamma": 107.88}, "sites": [["N", "2i", 0.1176, 0.128, 0.3622], ["H", "2i", -0.0031, 0.1567, 0.3229], ["H", "2i", 0.0031, 0.6425, 0.7807], ["H", "2i", 0.0745, 0.2143, 0.5333], ["H", "2i", 0.0878, 0.6317, 0.9324], ["H", "2i", 0.1649, 0.0405, 0.1922], ["H", "2i", 0.1715, 0.5737, 0.4244], ["H", "2i", 0.351, 0.1327, 0.6415], ["H", "2i", 0.4137, 0.4692, 0.6739], ["H", "2i", 0.4397, 0.9459, 0.2814], ["H", "2i", 0.5001, 0.6811, 0.7466], ["U", "2i", 0.3754, 0.2535, 0.9525], ["C", "2i", 0.0839, 0.3612, 0.7519], ["C", "2i", 0.1381, 0.6588, 0.8468], ["C", "2i", 0.1651, 0.1564, 0.4854], ["C", "2i", 0.2147, 0.056, 0.2901], ["C", "2i", 0.2425, 0.5333, 0.8077], ["C", "2i", 0.2585, 0.6237, 0.5983], ["C", "2i", 0.2749, 0.838, 0.874], ["C", "2i", 0.3174, 0.1089, 0.5421], ["C", "2i", 0.3657, 0.5747, 0.7046], ["C", "2i", 0.3682, 0.0064, 0.3429], ["C", "2i", 0.4207, 0.0294, 0.4709], ["O", "2i", 0.0621, 0.6529, 0.3284], ["O", "2i", 0.1243, 0.2376, 0.7867], ["O", "2i", 0.1928, 0.74, 0.6106], ["O", "2i", 0.2025, 0.9535, 0.8649], ["O", "2i", 0.2019, 0.2465, 0.0541], ["O", "2i", 0.2459, 0.5335, 0.49], ["O", "2i", 0.3701, 0.5176, 0.9093], ["O", "2i", 0.4508, 0.7485, 0.1484], ["O", "2i", 0.4617, 0.8647, 0.9072]], "relaxed_in": "r²SCAN+rVV10", "starting_structure": "a measured one from the Crystallography Open Database"}, "ground_state": {"method": "r²SCAN+rVV10", "program": "dft", "energy_above_hull_meV_per_atom": 169, "magnetic_order": "none"}, "notes_on_the_results": {"notes": ["Without the coupling, the valence edge at the zone-boundary point k = (0.5, 0, 0) has three levels within 258 meV. With it, the second pair of levels there lies 241 meV lower than the first, and the third 329 meV lower. The closest fit to one threefold level has a split-off energy of 113 meV. That doesn't count as a value, since the fit misses one of the levels by 39 meV.", "Without the coupling, the conduction edge isn't a threefold level that lies clear of the other bands, so it gets no split-off energy."]}, "run_times": {"this_property": ["r²SCAN single point, 2 runs (64 atoms): 30 s (18 k-points) and 75 s (72 k-points) on 16 vCPUs (AMD EPYC).", "r²SCAN single point with band energies, 2 runs (64 atoms, 18 k-points): 54 s (bands at 52 k-points) and 67 s (bands at 77 k-points) on 16 vCPUs (AMD EPYC).", "r²SCAN+SOC single point with band energies (64 atoms, 18 k-points, with a search for the band edges over many further k-points): 54 min on 16 vCPUs (AMD EPYC).", "Together these used 15 vCPU-hours."]}}